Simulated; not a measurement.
{"material": "monolayer HfS₂ on TaC(100)", "family": "contacts to monolayer semiconductors", "design": {"channel": "HfS2", "contact": "TaC", "face": null}, "system": "monolayer HfS₂ on TaC(100)", "channel": "HfS₂", "contact": "TaC", "contact_structure": "rock salt", "contact_face": "(100)", "method": "One unstrained sheet on a slab of the contact, relaxed in r²SCAN+rVV10 by our DFT code, with 0.1 eV of Gaussian smearing, from a structure that the learned potential PET-MAD had chosen and relaxed. The free sheet's HSE06 band edges, with spin–orbit shifts from r²SCAN in VASP, are placed by the electrostatic potential at the sheet's innermost atoms. The values are the cells' weighted mean.", "check_against_measurements": {"summary": "Against published spectra of 18 monolayers on clean conductors (such as those of Bruix et al.), hole barriers were 0.20 eV off (root mean square, and 0.64 at worst), and the change from one channel to another 0.13 eV off, while three monolayer transistors' electron barriers (Xing et al. and Liu et al.) were 0.16 to 0.63 eV under the calculated ones. The change from one contact to another is much less sure: in those spectra it was 0.23 eV off, no better than predicting no change (0.20), and in devices, mostly of thicker flakes that were calculated as one sheet, it was 0.34 eV off against 0.42, a gain that rests on one laboratory's series, with only 5 of 14 large calculated changes measured at half their size or more. One more measured contact gave no result, as its relaxation didn't settle. A later comparison, with one spectrum each of MoSSe, WSSe, PtTe₂, phosphorene, arsenene and PbI₂ (such as that of Sakano et al.), was worse: their hole barriers were 0.38 eV off (0.73 for phosphorene), and a change of channel 0.41 eV, against 0.73 for predicting none. Beyond those, only the dichalcogenides of Mo and W, PtSe₂, InSe and GaSe were compared. The other properties, the metallic compounds and most of the other contacts weren't.", "properties": {"electron barrier": {"bar": "missed, with an error of 0.23 eV in a change of contact in spectra, against 0.20 for predicting no change, though it met the bar in devices and, over all the spectra, for a change of channel", "least_change_taken_as_resolved": "0.45 eV"}, "hole barrier": {"bar": "missed, with an error of 0.23 eV in a change of contact in spectra, against 0.20 for predicting no change, though it met the bar in devices and, over all the spectra, for a change of channel", "least_change_taken_as_resolved": "0.45 eV"}}, "failed": {"a barrier's change between two contacts, against spectra": "an error in a change of 0.23 eV, against a bar of 0.40 and 0.20 for predicting no change, though it beat that against devices"}}, "limits": "This is an ideal, clean and static contact to an undoped sheet, unlike a metal that is evaporated straight onto one. The free sheet's edges are moved rigidly, which leaves out the contact's screening of the gap and the mixing of their states. Barriers read from transistors can be far lower. Only pure Fe, Co and Ni have spin, and no charge density wave is looked for. The sheet can shift one thin slab's work function by up to about 0.3 eV.", "caution": "Some of these results are doubtful; see the notes after them.", "definitions": "The electron barrier is the sheet's conduction edge less the Fermi level, and the hole barrier the Fermi level less its valence edge. The spacing is between the two facing planes of atoms. The work of separation parts the two without letting either relax.", "free_sheet": {"structure": "1T", "lattice_A": [3.633, 3.633], "ionisation_energy_eV": 6.946, "electron_affinity_eV": 4.893}, "values": {"electron_barrier_eV": 0.262, "hole_barrier_eV": 1.791, "work_function_of_slab_underside_eV": 3.682, "vacuum_level_change_on_adding_sheet_eV": 1.337, "rigid_work_of_separation_J_per_m2": 1.073, "spacing_between_outer_planes_A": 2.715}, "cells": [{"contact_thickness": "4 planes", "contact_strains": [0.0094, -0.0009], "area_A2": 80.02, "weight": 0.5, "values": {"electron_barrier_eV": 0.256, "hole_barrier_eV": 1.797, "work_function_of_slab_underside_eV": 3.68, "vacuum_level_change_on_adding_sheet_eV": 1.333, "rigid_work_of_separation_J_per_m2": 1.081, "spacing_between_outer_planes_A": 2.72}, "largest_force_eV_per_A": 0.011, "structure_from_learned_potential": {"cell_A": [[0.0, 6.293, 0.0], [-12.716, -3.146, 0.0], [0.0, 0.0, 26.438]], "symbols": ["Hf", "S", "S", "Hf", "S", "S", "Hf", "S", "S", "Hf", "S", "S", "Hf", "S", "S", "Hf", "S", "S", "Hf", "S", "S", "Ta", "Ta", "Ta", "Ta", "Ta", "Ta", "Ta", "Ta", "C", "C", "C", "C", "C", "C", "C", "C", "Ta", "Ta", "Ta", "Ta", "Ta", "Ta", "Ta", "Ta", "C", "C", "C", "C", "C", "C", "C", "C", "Ta", "Ta", "Ta", "Ta", "Ta", "Ta", "Ta", "Ta", "C", "C", "C", "C", "C", "C", "C", "C", "Ta", "Ta", "Ta", "Ta", "Ta", "Ta", "Ta", "Ta", "C", "C", "C", "C", "C", "C", "C", "C"], "positions_A": [[-22.51, 2.113, 18.01], [-22.514, 4.206, 19.436], [-20.689, 3.166, 16.58], [-18.864, 2.113, 18.012], [-18.863, 4.207, 19.438], [-17.006, 3.167, 16.536], [-20.688, 5.258, 18.031], [-20.688, 7.366, 19.436], [-18.892, 6.302, 16.501], [-15.229, 2.109, 18.002], [-15.229, 4.205, 19.427], [-13.358, 3.162, 16.497], [-17.054, 5.255, 18.019], [-17.047, 7.361, 19.43], [-15.3, 6.307, 16.497], [-11.604, 2.109, 18.016], [-11.609, 4.214, 19.428], [-9.762, 3.156, 16.499], [-13.428, 5.255, 18.002], [-13.428, 7.352, 19.426], [-11.657, 6.312, 16.529], [-0.057, 0.003, 13.672], [-3.239, 0.002, 13.645], [-6.381, 0.001, 13.621], [-9.506, 0.001, 13.622], [0.066, 3.148, 13.648], [-3.12, 3.15, 13.674], [-6.336, 3.151, 13.683], [-9.56, 3.151, 13.682], [-11.126, -1.576, 13.8], [-1.591, 1.573, 13.802], [-4.771, 1.577, 13.794], [-7.947, 1.578, 13.792], [-11.124, 1.577, 13.794], [-1.587, 4.719, 13.802], [-4.768, 4.717, 13.799], [-7.947, -1.575, 13.8], [-11.127, 1.573, 11.476], [-1.59, 4.72, 11.476], [-4.769, 4.72, 11.476], [-7.948, -1.573, 11.476], [-11.127, -1.573, 11.476], [-1.59, 1.573, 11.476], [-4.769, 1.573, 11.476], [-7.948, 1.573, 11.476], [-9.537, 3.146, 11.575], [0.0, 0.0, 11.575], [-3.179, 0.0, 11.575], [-6.358, 0.0, 11.575], [-9.537, 0.0, 11.575], [0.0, 3.146, 11.575], [-3.179, 3.146, 11.575], [-6.358, 3.146, 11.575], [-9.537, 0.0, 9.376], [0.0, 3.146, 9.376], [-3.179, 3.146, 9.376], [-6.358, 3.146, 9.376], [-9.537, 3.146, 9.376], [0.0, 0.0, 9.376], [-3.179, 0.0, 9.376], [-6.358, 0.0, 9.376], [-7.948, 1.573, 9.254], [-11.127, 1.573, 9.254], [-1.59, 4.72, 9.254], [-4.769, 4.72, 9.254], [-7.948, -1.573, 9.254], [-11.127, -1.573, 9.254], [-1.59, 1.573, 9.254], [-4.769, 1.573, 9.254], [-7.948, -1.573, 7.211], [-11.127, -1.573, 7.211], [-1.59, 1.573, 7.211], [-4.769, 1.573, 7.211], [-7.948, 1.573, 7.211], [-11.127, 1.573, 7.211], [-1.59, 4.72, 7.211], [-4.769, 4.72, 7.211], [-6.358, 0.0, 7.0], [-9.537, 0.0, 7.0], [0.0, 3.146, 7.0], [-3.179, 3.146, 7.0], [-6.358, 3.146, 7.0], [-9.537, 3.146, 7.0], [0.0, 0.0, 7.0], [-3.179, 0.0, 7.0]]}, "structure_after_dft": {"cell_A": [[0.0, 6.293, 0.0], [-12.716, -3.146, 0.0], [0.0, 0.0, 26.438]], "symbols": ["Hf", "S", "S", "Hf", "S", "S", "Hf", "S", "S", "Hf", "S", "S", "Hf", "S", "S", "Hf", "S", "S", "Hf", "S", "S", "Ta", "Ta", "Ta", "Ta", "Ta", "Ta", "Ta", "Ta", "C", "C", "C", "C", "C", "C", "C", "C", "Ta", "Ta", "Ta", "Ta", "Ta", "Ta", "Ta", "Ta", "C", "C", "C", "C", "C", "C", "C", "C", "Ta", "Ta", "Ta", "Ta", "Ta", "Ta", "Ta", "Ta", "C", "C", "C", "C", "C", "C", "C", "C", "Ta", "Ta", "Ta", "Ta", "Ta", "Ta", "Ta", "Ta", "C", "C", "C", "C", "C", "C", "C", "C"], "positions_A": [[-22.507, 2.099, 17.917], [-22.505, 4.176, 19.37], [-20.689, 3.165, 16.473], [-18.862, 2.1, 17.914], [-18.865, 4.176, 19.368], [-16.985, 3.156, 16.456], [-20.685, 5.242, 17.977], [-20.684, 7.356, 19.348], [-18.89, 6.275, 16.436], [-15.228, 2.09, 17.945], [-15.23, 4.185, 19.37], [-13.352, 3.142, 16.442], [-17.049, 5.236, 17.966], [-17.059, 7.346, 19.356], [-15.297, 6.288, 16.441], [-11.605, 2.088, 17.966], [-11.595, 4.199, 19.355], [-9.758, 3.129, 16.436], [-13.425, 5.235, 17.946], [-13.425, 7.332, 19.371], [-11.67, 6.302, 16.456], [-0.046, 0.003, 13.704], [-3.232, 0.002, 13.679], [-6.38, 0.0, 13.649], [-9.511, 0.0, 13.651], [0.053, 3.148, 13.681], [-3.136, 3.149, 13.705], [-6.344, 3.148, 13.712], [-9.555, 3.148, 13.712], [-11.124, -1.576, 13.773], [-1.59, 1.574, 13.774], [-4.772, 1.577, 13.768], [-7.948, 1.579, 13.766], [-11.124, 1.577, 13.769], [-1.59, 4.72, 13.774], [-4.772, 4.717, 13.772], [-7.948, -1.578, 13.77], [-11.127, 1.573, 11.497], [-1.59, 4.72, 11.497], [-4.769, 4.72, 11.497], [-7.948, -1.573, 11.497], [-11.127, -1.573, 11.497], [-1.59, 1.573, 11.497], [-4.769, 1.573, 11.497], [-7.948, 1.573, 11.497], [-9.537, 3.146, 11.6], [0.0, 0.0, 11.6], [-3.179, 0.0, 11.6], [-6.358, 0.0, 11.6], [-9.537, 0.0, 11.6], [0.0, 3.146, 11.6], [-3.179, 3.146, 11.6], [-6.358, 3.146, 11.6], [-9.537, 0.0, 9.408], [0.0, 3.146, 9.408], [-3.179, 3.146, 9.408], [-6.358, 3.146, 9.408], [-9.537, 3.146, 9.408], [0.0, 0.0, 9.408], [-3.179, 0.0, 9.408], [-6.358, 0.0, 9.408], [-7.948, 1.573, 9.277], [-11.127, 1.573, 9.277], [-1.59, 4.72, 9.277], [-4.769, 4.72, 9.277], [-7.948, -1.573, 9.277], [-11.127, -1.573, 9.277], [-1.59, 1.573, 9.277], [-4.769, 1.573, 9.277], [-7.948, -1.573, 7.238], [-11.127, -1.573, 7.238], [-1.59, 1.573, 7.238], [-4.769, 1.573, 7.238], [-7.948, 1.573, 7.238], [-11.127, 1.573, 7.238], [-1.59, 4.72, 7.238], [-4.769, 4.72, 7.238], [-6.358, 0.0, 7.05], [-9.537, 0.0, 7.05], [0.0, 3.146, 7.05], [-3.179, 3.146, 7.05], [-6.358, 3.146, 7.05], [-9.537, 3.146, 7.05], [0.0, 0.0, 7.05], [-3.179, 0.0, 7.05]]}}, {"contact_thickness": "5 planes", "contact_strains": [0.0094, -0.0009], "area_A2": 80.02, "weight": 0.5, "values": {"electron_barrier_eV": 0.268, "hole_barrier_eV": 1.785, "work_function_of_slab_underside_eV": 3.685, "vacuum_level_change_on_adding_sheet_eV": 1.341, "rigid_work_of_separation_J_per_m2": 1.065, "spacing_between_outer_planes_A": 2.71}, "largest_force_eV_per_A": 0.017, "structure_from_learned_potential": {"cell_A": [[0.0, 6.293, 0.0], [-12.716, -3.146, 0.0], [0.0, 0.0, 28.67]], "symbols": ["Hf", "S", "S", "Hf", "S", "S", "Hf", "S", "S", "Hf", "S", "S", "Hf", "S", "S", "Hf", "S", "S", "Hf", "S", "S", "Ta", "Ta", "Ta", "Ta", "Ta", "Ta", "Ta", "Ta", "C", "C", "C", "C", "C", "C", "C", "C", "Ta", "Ta", "Ta", "Ta", "Ta", "Ta", "Ta", "Ta", "C", "C", "C", "C", "C", "C", "C", "C", "Ta", "Ta", "Ta", "Ta", "Ta", "Ta", "Ta", "Ta", "C", "C", "C", "C", "C", "C", "C", "C", "Ta", "Ta", "Ta", "Ta", "Ta", "Ta", "Ta", "Ta", "C", "C", "C", "C", "C", "C", "C", "C", "Ta", "Ta", "Ta", "Ta", "Ta", "Ta", "Ta", "Ta", "C", "C", "C", "C", "C", "C", "C", "C"], "positions_A": [[-12.476, -1.036, 20.244], [-12.475, 1.058, 21.67], [-10.618, 0.017, 18.766], [-8.842, -1.04, 20.234], [-8.843, 1.056, 21.658], [-6.971, 0.012, 18.729], [-10.668, 2.105, 20.25], [-10.66, 4.21, 21.661], [-8.914, 3.159, 18.73], [-5.216, -1.04, 20.25], [-5.223, 1.064, 21.661], [-3.377, 0.008, 18.732], [-7.041, 2.106, 20.234], [-7.04, 4.202, 21.658], [-5.264, 3.163, 18.767], [-1.584, -1.038, 20.264], [-1.583, 1.069, 21.669], [0.208, 0.008, 18.732], [-3.405, 2.11, 20.244], [-3.409, 4.204, 21.67], [-1.582, 3.164, 18.815], [0.025, 0.003, 15.916], [-3.2, 0.003, 15.916], [-6.416, 0.002, 15.907], [-9.601, 0.001, 15.878], [-0.026, 3.147, 15.85], [-3.15, 3.146, 15.85], [-6.291, 3.147, 15.877], [-9.474, 3.148, 15.906], [-11.126, -1.577, 16.036], [-1.589, 1.57, 16.037], [-4.768, 1.569, 16.036], [-7.949, 1.572, 16.038], [-11.129, 1.575, 16.031], [-1.589, 4.722, 16.03], [-4.765, 4.722, 16.03], [-7.945, -1.574, 16.037], [-11.127, 1.573, 13.723], [-1.59, 4.72, 13.723], [-4.769, 4.72, 13.723], [-7.948, -1.573, 13.723], [-11.127, -1.573, 13.723], [-1.59, 1.573, 13.723], [-4.769, 1.573, 13.723], [-7.948, 1.573, 13.723], [-9.537, 3.146, 13.788], [0.0, 0.0, 13.788], [-3.179, 0.0, 13.788], [-6.358, 0.0, 13.788], [-9.537, 0.0, 13.788], [0.0, 3.146, 13.788], [-3.179, 3.146, 13.788], [-6.358, 3.146, 13.788], [-9.537, 0.0, 11.537], [0.0, 3.146, 11.537], [-3.179, 3.146, 11.537], [-6.358, 3.146, 11.537], [-9.537, 3.146, 11.537], [0.0, 0.0, 11.537], [-3.179, 0.0, 11.537], [-6.358, 0.0, 11.537], [-7.948, 1.573, 11.53], [-11.127, 1.573, 11.53], [-1.59, 4.72, 11.53], [-4.769, 4.72, 11.53], [-7.948, -1.573, 11.53], [-11.127, -1.573, 11.53], [-1.59, 1.573, 11.53], [-4.769, 1.573, 11.53], [-7.948, -1.573, 9.358], [-11.127, -1.573, 9.358], [-1.59, 1.573, 9.358], [-4.769, 1.573, 9.358], [-7.948, 1.573, 9.358], [-11.127, 1.573, 9.358], [-1.59, 4.72, 9.358], [-4.769, 4.72, 9.358], [-6.358, 0.0, 9.278], [-9.537, 0.0, 9.278], [0.0, 3.146, 9.278], [-3.179, 3.146, 9.278], [-6.358, 3.146, 9.278], [-9.537, 3.146, 9.278], [0.0, 0.0, 9.278], [-3.179, 0.0, 9.278], [-6.358, 3.146, 7.217], [-9.537, 3.146, 7.217], [0.0, 0.0, 7.217], [-3.179, 0.0, 7.217], [-6.358, 0.0, 7.217], [-9.537, 0.0, 7.217], [0.0, 3.146, 7.217], [-3.179, 3.146, 7.217], [-4.769, 4.72, 7.0], [-7.948, -1.573, 7.0], [-11.127, -1.573, 7.0], [-1.59, 1.573, 7.0], [-4.769, 1.573, 7.0], [-7.948, 1.573, 7.0], [-11.127, 1.573, 7.0], [-1.59, 4.72, 7.0]]}, "structure_after_dft": {"cell_A": [[0.0, 6.293, 0.0], [-12.716, -3.146, 0.0], [0.0, 0.0, 28.67]], "symbols": ["Hf", "S", "S", "Hf", "S", "S", "Hf", "S", "S", "Hf", "S", "S", "Hf", "S", "S", "Hf", "S", "S", "Hf", "S", "S", "Ta", "Ta", "Ta", "Ta", "Ta", "Ta", "Ta", "Ta", "C", "C", "C", "C", "C", "C", "C", "C", "Ta", "Ta", "Ta", "Ta", "Ta", "Ta", "Ta", "Ta", "C", "C", "C", "C", "C", "C", "C", "C", "Ta", "Ta", "Ta", "Ta", "Ta", "Ta", "Ta", "Ta", "C", "C", "C", "C", "C", "C", "C", "C", "Ta", "Ta", "Ta", "Ta", "Ta", "Ta", "Ta", "Ta", "C", "C", "C", "C", "C", "C", "C", "C", "Ta", "Ta", "Ta", "Ta", "Ta", "Ta", "Ta", "Ta", "C", "C", "C", "C", "C", "C", "C", "C"], "positions_A": [[-12.476, -1.054, 20.156], [-12.476, 1.023, 21.609], [-10.592, 0.002, 18.699], [-8.842, -1.064, 20.188], [-8.84, 1.033, 21.612], [-6.965, -0.011, 18.688], [-10.661, 2.081, 20.204], [-10.672, 4.192, 21.597], [-8.915, 3.136, 18.688], [-5.217, -1.065, 20.205], [-5.205, 1.046, 21.596], [-3.373, -0.024, 18.683], [-7.037, 2.083, 20.186], [-7.037, 4.179, 21.613], [-5.286, 3.15, 18.699], [-1.58, -1.06, 20.215], [-1.581, 1.055, 21.589], [0.21, -0.024, 18.683], [-3.402, 2.093, 20.154], [-3.401, 4.169, 21.609], [-1.579, 3.158, 18.714], [0.017, 0.001, 15.965], [-3.194, 0.0, 15.965], [-6.402, 0.002, 15.956], [-9.592, 0.002, 15.931], [-0.026, 3.146, 15.898], [-3.155, 3.145, 15.897], [-6.304, 3.148, 15.93], [-9.492, 3.149, 15.956], [-11.13, -1.578, 16.032], [-1.589, 1.567, 16.029], [-4.765, 1.569, 16.032], [-7.948, 1.572, 16.034], [-11.131, 1.576, 16.028], [-1.59, 4.725, 16.024], [-4.765, 4.723, 16.028], [-7.947, -1.574, 16.033], [-11.127, 1.573, 13.795], [-1.59, 4.72, 13.795], [-4.769, 4.72, 13.795], [-7.948, -1.573, 13.795], [-11.127, -1.573, 13.795], [-1.59, 1.573, 13.795], [-4.769, 1.573, 13.795], [-7.948, 1.573, 13.795], [-9.537, 3.146, 13.794], [0.0, 0.0, 13.794], [-3.179, 0.0, 13.794], [-6.358, 0.0, 13.794], [-9.537, 0.0, 13.794], [0.0, 3.146, 13.794], [-3.179, 3.146, 13.794], [-6.358, 3.146, 13.794], [-9.537, 0.0, 11.561], [0.0, 3.146, 11.561], [-3.179, 3.146, 11.561], [-6.358, 3.146, 11.561], [-9.537, 3.146, 11.561], [0.0, 0.0, 11.561], [-3.179, 0.0, 11.561], [-6.358, 0.0, 11.561], [-7.948, 1.573, 11.566], [-11.127, 1.573, 11.566], [-1.59, 4.72, 11.566], [-4.769, 4.72, 11.566], [-7.948, -1.573, 11.566], [-11.127, -1.573, 11.566], [-1.59, 1.573, 11.566], [-4.769, 1.573, 11.566], [-7.948, -1.573, 9.353], [-11.127, -1.573, 9.353], [-1.59, 1.573, 9.353], [-4.769, 1.573, 9.353], [-7.948, 1.573, 9.353], [-11.127, 1.573, 9.353], [-1.59, 4.72, 9.353], [-4.769, 4.72, 9.353], [-6.358, 0.0, 9.334], [-9.537, 0.0, 9.334], [0.0, 3.146, 9.334], [-3.179, 3.146, 9.334], [-6.358, 3.146, 9.334], [-9.537, 3.146, 9.334], [0.0, 0.0, 9.334], [-3.179, 0.0, 9.334], [-6.358, 3.146, 7.244], [-9.537, 3.146, 7.244], [0.0, 0.0, 7.244], [-3.179, 0.0, 7.244], [-6.358, 0.0, 7.244], [-9.537, 0.0, 7.244], [0.0, 3.146, 7.244], [-3.179, 3.146, 7.244], [-4.769, 4.72, 7.051], [-7.948, -1.573, 7.051], [-11.127, -1.573, 7.051], [-1.59, 1.573, 7.051], [-4.769, 1.573, 7.051], [-7.948, 1.573, 7.051], [-11.127, 1.573, 7.051], [-1.59, 4.72, 7.051]]}}], "notes_on_the_results": {"notes": ["in the slab's own method the sheet's conduction edge lies at +0.07 eV from the Fermi level, so with 0.1 eV of smearing electrons enter that band and hold the Fermi level there; the electron barrier uses HSE06's edge with its spin–orbit shift, which lies at +0.19 eV from that one", "the sheet is chemically bound, by over 1 J/m², so mixed states may lie in its gap, and the barriers only say where the free sheet's edges would lie"]}, "run_times": ["starting structure from the learned potential PET-MAD, 2 runs (85 to 101 atoms): 49 to 53 s each on 16 vCPUs (AMD EPYC).", "r²SCAN+rVV10 relaxation in our DFT code (85 atoms): 229 s on 16 vCPUs (AMD EPYC).", "r²SCAN+rVV10 single point in our DFT code, 2 runs (85 to 101 atoms): 96 to 209 s each on 60 vCPUs (AMD EPYC).", "r²SCAN+rVV10 single points on the whole and its two parts in our DFT code (85 atoms): 163 s on 16 vCPUs (AMD EPYC).", "r²SCAN+rVV10 relaxation in our DFT code (101 atoms): 220 s on 60 vCPUs (AMD EPYC).", "r²SCAN+rVV10 single points on the whole and its two parts in our DFT code (101 atoms): 130 s on 60 vCPUs (AMD EPYC)."]}